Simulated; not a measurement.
{"material": "amorphous SiO₂/largely crystalline HfO₂ with an oxide layer of 75% Dy and 25% Ca", "family": "dipole layers between amorphous silica and largely crystalline hafnia", "design": {"dopant": "Ca", "codopant": "Dy", "share": 75}, "added_cations_1e14_per_cm2": {"Ca": 1.81, "Dy": 5.44}, "method": "Learned potentials made this structure. NEP89 quenched the two films, and PET-MAD relaxed them, and then, with every mass set to 25 u, melted the middle of the stack at 5000 K, held it at 3200 K for 4.5 ps, cooled it to 1400 K in 9 ps and then to 100 K, and relaxed it. r²SCAN in our DFT code at 500 eV (PAW, Γ point, dipole correction) then relaxed it for up to 12 steps, towards 0.12 eV/Å. Atoms tagged 0 stayed where the potentials put them, and those tagged 2 moved as one body. The undoped stacks' and crystalline oxides' values were calculated beforehand in our DFT code, with the same PAW files. A threshold shift is the vacuum step of a blank, which is the same stack with a layer of HfO₂, less this stack's. The learned potential is poor for open 4f shells, so it melted Y in place of Dy, and only the DFT relaxation tells the two apart. There Dy is trivalent, with its 4f electrons held in the core, so their levels are left out of the gap.", "check_against_measurements": "This method missed its check: for six elements, differences between mean shifts were 0.32 V off, where 0.25 was allowed and predicting no change gives 0.44. That supports a large change's direction, and not its size. The other quantities are unchecked. No measured shift was compared for Ca. Measured with Dy alone, in other stacks: about −0.25 V from a 1 nm cap, of which an unknown share reached the interface (Van Elshocht et al., Journal of Vacuum Science and Technology B 27, 209, 2009).", "limits": "There is no silicon channel, gate metal or fixed charge, and the layer was put at the interface by hand. The potentials have no explicit long-range electrostatics. PET-MAD's energies favour large dipoles more than r²SCAN's do, so it probably exaggerates differences between layers. The slab's free faces can set its gap. The melt's height is fixed by an assumed volume for each oxide, which the added thickness mostly repeats.", "note": "This is one small glass. Its step scatters from glass to glass by 0.6 to 1.2 V, depending on the layer, so only the mean of many is a prediction. A state's shares are as our DFT code divides it among the atoms, and another division would give other shares.", "caution": "Some of these results are doubtful; see the notes after them.", "zero_of_the_shifts": "The blank only adds HfO₂ to HfO₂, which should shift nothing, yet its vacuum step lies 0.26 ± 0.05 V from that of the stack with no layer, for an unknown cause. So the zero of these shifts is unsure by about that much, and those from the blank were mostly more negative than the measured ones.", "threshold_shift_of_all_cells_V": {"mean": -0.595, "standard_error": 0.078, "cells": 128, "mean_from_the_stack_with_no_layer": -0.33}, "r2SCAN": {"vacuum_step_hafnia_less_silica_eV": -0.663, "slab_gap_eV": 4.171, "highest_filled_state_shares": {"O": 0.95, "Si": 0.0, "Hf": 0.04, "Dy": 0.0, "Ca": 0.0}, "lowest_empty_state_shares": {"O": 0.61, "Si": 0.09, "Hf": 0.1, "Dy": 0.12, "Ca": 0.07}, "threshold_shift_V": -0.959, "largest_force_left_eV_per_angstrom": 0.099, "dopants": {"Ca": {"effective_coordination_number": 4.23, "oxygen_bond_angstrom": 2.3, "share_of_its_oxygens_on_Si": 0.0, "share_of_its_oxygens_on_Hf": 0.89}, "Dy": {"effective_coordination_number": 5.44, "oxygen_bond_angstrom": 2.279, "share_of_its_oxygens_on_Si": 0.28, "share_of_its_oxygens_on_Hf": 0.72}}, "Si_O_Si_bridges": 45, "oxygens_on_one_Si": 6, "O_O_bonds": 0}, "structure_from_the_learned_potentials": {"cell_angstrom": [10.5, 10.5, 29.0], "elements": "O Si O Si O O O Si Si Si Si O O O O O O O Si O O O O O O O O Si Si O O O Si Si Si Si O O O O O Si O Si Si O O Si O O O Si Si Si O O Si O O O O O O O O O O Si Si O O Si O O O O Hf O Hf O Hf O O O O O O O Hf O O O O Hf O Hf Hf Hf Hf Hf O O O O O O O O Hf Hf O O O O O O O O Hf Hf O O Hf O Hf O O Hf O Hf O Hf O O Hf O Hf O Hf Hf O Hf O O Dy O Dy O O Dy O O O Dy Ca O O Ca O O Dy O Dy", "tags": "1110001101110111100011001101110100101100111100011110000000010000010000011221121111111212211212212211222212111121112221121222222221121121221211221111111111111111111", "positions_angstrom": [[10.274, 3.004, 11.029], [3.446, 1.917, 11.992], [6.822, 2.366, 10.129], [8.991, 2.382, 6.38], [5.299, 9.043, 7.28], [9.316, 6.219, 5.294], [2.742, 3.124, 12.766], [9.872, 5.67, 12.768], [4.609, 7.704, 7.863], [1.916, 7.251, 12.938], [6.553, 2.553, 11.701], [0.047, 0.234, 11.795], [9.418, 9.768, 7.642], [4.848, 4.727, 14.222], [7.102, 5.542, 9.873], [2.949, 6.727, 11.708], [4.119, 5.178, 9.821], [3.86, 3.095, 8.168], [1.38, 1.75, 6.74], [6.755, 5.609, 5.287], [2.845, 7.246, 14.256], [4.482, 7.669, 9.513], [10.026, 8.776, 5.294], [5.055, 3.831, 6.028], [5.088, 1.93, 12.179], [8.807, 0.725, 9.868], [8.08, 2.36, 7.734], [4.224, 6.556, 10.694], [0.305, 4.344, 10.344], [8.356, 6.144, 12.192], [10.437, 7.407, 7.492], [6.586, 4.18, 12.046], [5.292, 5.45, 5.961], [2.692, 6.386, 6.312], [2.647, 0.861, 9.383], [8.342, 5.941, 8.92], [5.57, 6.536, 11.722], [9.695, 5.264, 9.522], [0.071, 2.704, 6.653], [8.96, 0.892, 5.676], [1.734, 4.238, 9.556], [1.576, 10.137, 11.738], [0.475, 5.361, 11.632], [9.234, 10.065, 10.934], [9.948, 10.167, 6.144], [8.339, 5.241, 7.48], [8.464, 3.611, 5.462], [7.638, 1.448, 9.034], [8.103, 9.703, 11.983], [1.943, 10.142, 10.176], [7.63, 2.046, 12.796], [4.161, 2.634, 6.646], [5.199, 0.071, 7.795], [8.218, 5.172, 5.86], [0.951, 0.298, 6.141], [2.693, 2.35, 5.974], [10.4, 7.28, 5.861], [2.547, 5.174, 7.405], [3.906, 0.121, 8.773], [9.959, 8.876, 10.016], [8.208, 7.57, 8.761], [5.4, 6.366, 7.328], [3.919, 6.022, 5.277], [6.625, 0.3, 8.502], [1.715, 1.569, 8.303], [3.131, 1.985, 10.43], [4.995, 1.237, 6.668], [9.597, 8.398, 8.492], [3.162, 4.442, 8.732], [3.12, 7.67, 7.206], [1.366, 6.71, 5.46], [6.962, 5.663, 11.46], [2.403, 10.22, 16.661], [1.861, 9.746, 23.718], [1.862, 6.248, 23.723], [5.683, 4.228, 17.886], [4.508, 4.447, 19.534], [1.859, 2.745, 23.719], [6.977, 9.603, 18.204], [0.143, 6.306, 20.065], [4.405, 0.969, 19.561], [2.708, 4.847, 18.953], [5.661, 9.733, 20.053], [5.266, 6.26, 19.923], [5.644, 0.797, 17.898], [4.266, 4.498, 21.709], [6.808, 6.254, 15.102], [9.516, 4.504, 21.708], [3.012, 7.997, 23.294], [8.217, 1.806, 18.431], [0.379, 9.708, 20.069], [9.519, 7.996, 21.71], [5.466, 8.304, 17.9], [3.008, 0.996, 23.291], [6.787, 0.999, 21.906], [5.013, 7.004, 14.502], [0.426, 9.746, 22.189], [5.677, 6.248, 22.193], [4.341, 8.135, 19.558], [9.591, 7.977, 19.429], [9.512, 1.002, 21.706], [1.541, 4.498, 21.904], [9.552, 9.75, 23.657], [9.55, 2.75, 23.659], [0.335, 0.618, 17.88], [9.554, 6.248, 23.665], [8.509, 9.826, 19.459], [9.458, 4.418, 13.761], [1.674, 9.54, 18.441], [0.781, 4.57, 19.122], [6.791, 4.499, 21.903], [2.671, 0.56, 12.539], [0.216, 2.771, 20.095], [3.547, 2.162, 15.746], [4.262, 0.997, 21.709], [7.113, 6.247, 23.722], [4.303, 9.749, 23.667], [0.834, 2.377, 15.072], [6.799, 2.573, 17.297], [8.258, 0.998, 23.291], [3.17, 9.848, 19.755], [4.303, 6.245, 23.662], [8.262, 7.997, 23.293], [1.546, 7.997, 21.903], [3.008, 4.495, 23.293], [7.11, 2.75, 23.72], [6.793, 7.996, 21.905], [5.673, 2.749, 22.193], [7.112, 9.746, 23.72], [9.694, 1.074, 19.517], [5.479, 8.951, 14.431], [5.674, 9.747, 22.194], [8.008, 4.014, 16.427], [7.94, 7.537, 18.411], [0.423, 2.748, 22.19], [5.373, 2.706, 20.089], [8.26, 4.498, 23.292], [1.537, 0.997, 21.902], [1.834, 1.767, 16.833], [0.425, 6.249, 22.193], [0.169, 8.369, 17.733], [3.21, 3.71, 14.593], [4.268, 8.003, 21.712], [4.3, 2.747, 23.661], [6.989, 4.048, 14.442], [6.45, 2.021, 15.414], [7.338, 0.001, 13.967], [1.918, 4.886, 15.418], [2.725, 7.738, 18.445], [10.105, 2.12, 13.122], [0.658, 3.187, 17.622], [0.392, 6.746, 13.527], [4.404, 6.607, 16.312], [2.182, 6.697, 16.574], [9.797, 9.964, 16.181], [9.318, 0.51, 14.343], [3.009, 1.865, 18.537], [4.58, 0.04, 15.904], [1.525, 8.722, 12.431], [7.59, 9.85, 16.351], [10.292, 4.227, 15.972], [0.35, 5.684, 17.479], [6.474, 6.289, 17.266]]}, "structure_after_r2SCAN": {"cell_angstrom": [10.5, 10.5, 29.0], "elements": "O Si O Si O O O Si Si Si Si O O O O O O O Si O O O O O O O O Si Si O O O Si Si Si Si O O O O O Si O Si Si O O Si O O O Si Si Si O O Si O O O O O O O O O O Si Si O O Si O O O O Hf O Hf O Hf O O O O O O O Hf O O O O Hf O Hf Hf Hf Hf Hf O O O O O O O O Hf Hf O O O O O O O O Hf Hf O O Hf O Hf O O Hf O Hf O Hf O O Hf O Hf O Hf Hf O Hf O O Dy O Dy O O Dy O O O Dy Ca O O Ca O O Dy O Dy", "tags": "1110001101110111100011001101110100101100111100011110000000010000010000011221121111111212211212212211222212111121112221121222222221121121221211221111111111111111111", "positions_angstrom": [[10.267, 3.027, 10.933], [3.501, 2.109, 11.948], [6.829, 2.393, 10.114], [8.991, 2.382, 6.38], [5.299, 9.043, 7.28], [9.316, 6.219, 5.294], [2.894, 3.436, 12.58], [9.919, 5.798, 12.684], [4.609, 7.704, 7.863], [2.008, 7.42, 12.95], [6.616, 2.61, 11.696], [0.078, 0.334, 11.737], [9.418, 9.768, 7.642], [4.984, 5.046, 14.118], [7.1, 5.522, 9.843], [2.965, 6.851, 11.688], [4.094, 5.214, 9.823], [3.86, 3.095, 8.168], [1.38, 1.75, 6.74], [6.755, 5.609, 5.287], [2.958, 7.431, 14.251], [4.487, 7.704, 9.5], [10.026, 8.776, 5.294], [5.055, 3.831, 6.028], [5.136, 2.037, 12.186], [8.808, 0.727, 9.846], [8.08, 2.36, 7.734], [4.229, 6.602, 10.681], [0.313, 4.373, 10.296], [8.389, 6.254, 12.108], [10.437, 7.407, 7.492], [6.671, 4.24, 12.035], [5.292, 5.45, 5.961], [2.692, 6.386, 6.312], [2.681, 0.908, 9.387], [8.342, 5.941, 8.92], [5.598, 6.593, 11.662], [9.721, 5.322, 9.497], [0.071, 2.704, 6.653], [8.96, 0.892, 5.676], [1.734, 4.233, 9.523], [1.618, 10.308, 11.784], [0.504, 5.372, 11.584], [9.303, 10.099, 10.91], [9.948, 10.167, 6.144], [8.339, 5.241, 7.48], [8.464, 3.611, 5.462], [7.634, 1.454, 9.033], [8.216, 9.674, 11.979], [2.014, 10.215, 10.238], [7.732, 2.074, 12.72], [4.161, 2.634, 6.646], [5.199, 0.071, 7.795], [8.218, 5.172, 5.86], [0.951, 0.298, 6.141], [2.693, 2.35, 5.974], [10.4, 7.28, 5.861], [2.547, 5.174, 7.405], [3.906, 0.121, 8.773], [10.008, 8.892, 9.995], [8.208, 7.57, 8.761], [5.4, 6.366, 7.328], [3.919, 6.022, 5.277], [6.625, 0.3, 8.502], [1.715, 1.569, 8.303], [3.22, 2.05, 10.38], [4.995, 1.237, 6.668], [9.597, 8.398, 8.492], [3.162, 4.442, 8.732], [3.12, 7.67, 7.206], [1.366, 6.71, 5.46], [6.985, 5.724, 11.422], [2.734, 10.541, 16.479], [2.247, 10.02, 23.524], [2.248, 6.523, 23.529], [5.897, 4.507, 17.717], [4.743, 4.724, 19.343], [2.245, 3.02, 23.525], [7.32, 9.847, 18.042], [0.548, 6.601, 19.902], [4.748, 1.255, 19.376], [2.95, 5.164, 18.674], [6.035, 10.018, 19.87], [5.586, 6.502, 19.699], [5.982, 1.041, 17.73], [4.652, 4.773, 21.515], [6.978, 6.517, 15.005], [9.902, 4.778, 21.514], [3.398, 8.271, 23.1], [8.533, 2.121, 18.332], [0.758, 9.982, 19.87], [9.905, 8.27, 21.515], [5.834, 8.538, 17.753], [3.394, 1.271, 23.097], [7.173, 1.273, 21.712], [5.147, 7.252, 14.512], [0.812, 10.021, 21.995], [6.063, 6.522, 21.999], [4.705, 8.411, 19.392], [9.981, 8.23, 19.233], [9.899, 1.277, 21.512], [1.927, 4.773, 21.71], [9.938, 10.025, 23.463], [9.936, 3.025, 23.465], [0.624, 0.856, 17.667], [9.94, 6.522, 23.471], [8.897, 10.074, 19.24], [9.489, 4.573, 13.696], [2.056, 9.847, 18.265], [1.036, 4.81, 18.992], [7.177, 4.774, 21.709], [2.618, 0.849, 12.565], [0.6, 2.995, 19.924], [3.754, 2.516, 15.53], [4.648, 1.272, 21.515], [7.499, 6.522, 23.528], [4.689, 10.023, 23.473], [1.02, 2.646, 14.911], [7.062, 2.875, 17.246], [8.644, 1.273, 23.097], [3.546, 10.139, 19.58], [4.689, 6.52, 23.468], [8.648, 8.272, 23.099], [1.932, 8.272, 21.709], [3.395, 4.77, 23.099], [7.496, 3.024, 23.526], [7.179, 8.271, 21.711], [6.059, 3.024, 21.999], [7.498, 10.021, 23.525], [10.029, 1.333, 19.329], [5.63, 9.201, 14.388], [6.06, 10.021, 22.0], [8.206, 4.346, 16.368], [8.315, 7.777, 18.263], [0.809, 3.023, 21.996], [5.712, 3.002, 19.873], [8.646, 4.773, 23.098], [1.923, 1.272, 21.708], [2.079, 2.052, 16.644], [0.811, 6.523, 21.999], [0.615, 8.579, 17.532], [3.326, 4.047, 14.416], [4.654, 8.278, 21.518], [4.686, 3.022, 23.467], [7.124, 4.322, 14.404], [6.686, 2.326, 15.371], [7.562, 0.068, 13.898], [2.035, 5.159, 15.312], [3.065, 8.039, 18.355], [10.204, 2.285, 13.054], [0.912, 3.434, 17.478], [0.457, 6.887, 13.406], [4.61, 6.832, 16.306], [2.357, 6.892, 16.624], [10.134, 10.1, 16.006], [9.558, 0.636, 14.219], [3.338, 2.131, 18.341], [4.854, 0.462, 15.725], [1.658, 8.929, 12.541], [7.92, 10.035, 16.186], [10.459, 4.465, 15.868], [0.462, 5.907, 17.399], [6.77, 6.531, 17.188]]}, "notes_on_the_results": {"known_limit": "Where our DFT code holds a lanthanide's 4f shell in the core, it uses pslibrary's PAW files with an added f projector. That projector was set by agreement with VASP, so a repeat in VASP isn't wholly independent. "}, "run_times": ["melt and quench of 2 cells with the learned potential PET-MAD, 64 runs (163 atoms): 2,611 to 8,496 s each on 4 vCPUs (AMD EPYC, Intel Xeon).", "r²SCAN relaxation in our DFT code, 128 runs (163 atoms): 133 to 1,072 s each on 16 vCPUs (AMD EPYC, Intel Xeon).", "HSE06 single point in our DFT code, 4 runs (163 atoms): 507 to 1,267 s each on 16 vCPUs (AMD EPYC, Intel Xeon)."]}